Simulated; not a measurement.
{"film": "amorphous In–Ga–Zn oxide (In:Ga:Zn = 1:3:6)", "defect": "one F in place of an O", "series": "F atoms in place of O in amorphous In–Ga–Zn oxide (In:Ga:Zn = 1:3:6), from site to site", "method": "Plane-wave PAW DFT in our DFT code, at the one k-point (¼, ¼, ¼) and at the film's own fixed lattice. r²SCAN found the structures, with the middle of a smooth cutoff at 330 eV in the searches and then at 540 eV. HSE06, DD-PBE0 and HISS are single points at those structures, at 510 eV. DD-PBE0 has 1/ε∞ = 0.288 of exact exchange, by the film's calculated ε∞, and HISS is a double range-separated hybrid. An even number of electrons was relaxed without spin, and then tested for a lower magnetic state in r²SCAN, but not in the hybrids. \"HSE06, relaxed\" is no single point, but has each structure converged again in HSE06. At each charge DFT relaxed starting structures about the site. Where a first round of those gave a form of the wanted sort, with an even number of electrons, a learned potential proposed more. The lowest form of that sort was taken, which needn't be the lowest in the cell. Where hops were searched, it then settled, step by step, into any lower minimum that it reaches with its charge kept, either over less than 0.2 eV or, if that minimum is no hop away, by a way no higher than its lowest hop. The film wasn't annealed about it. At +1 it's the ion F⁻ at the chosen O's site, or within 2.5 Å of it. At −1, r²SCAN searched for a form that traps two further electrons on metals, of which one lies within 4.2 Å of that site or of the ion. Where there is none, or the level (+1/−1) lies over the conduction edge, it's a shallow donor as far as this search shows, and any such trap is at most metastable. Its starts had the ion at or beside its site, so that form and level are for an ion that has had no time to diffuse away. Parting into a neutral vacancy and a distant ion is often lower, and is estimated apart, where both were calculated. That adds the vacancy's formation energy to that of the added ion that is its cell's lowest in r²SCAN, with no interaction or barrier. Charge 0 wasn't searched, since all three traps of one electron that we tested gave it to the band in a larger cell. A formation energy has the Fermi level at the same method's conduction edge, counts F from ½F₂ and O from ½O₂ at rest, and has Kumagai and Oba's correction for a charge's images. A level (q/q′) is the Fermi level at which those charges' lowest forms tie. Unless they say otherwise, levels are counted from the same method's conduction edge in the perfect cell, with its atoms at rest, so a positive one is in the band. The valence edge is that cell's highest filled level, and a level under it means that the holes would rather be in the band. Two charges' forms may lie at different places, and what is calculated from both then includes the energy of that move. The edges are from a 2×2×2 mesh through Γ. Electrons that spread over more than a quarter of the atoms are the band's, and give no value. Atoms' charges and spins, lengths and harmonic wavenumbers are r²SCAN's, the last with all but the defect's own atoms held. A free energy adds the ideal gases, those atoms' modes and an O₂'s spin states, less the chosen O's three modes for each O of the film that those atoms include or replace, and no other change in the film's vibrations or edges. To see whether the glass itself had relaxed, each of r²SCAN's forms was undone and relaxed, which can miss a gain. A form one hop away wasn't, and may include one. It's the end of a hop that was recorded, and others may end lower. In, Ga and Zn count as bonded to O, F or N within 2.65, 2.35 and 2.5 Å, and to Cl within 0.35 more. Two anions are bonded within 2.1 Å, or 2.3 with Cl. A metal's count of O leaves out an added O₂. Its bond to O is broken or made if it passes that length by 0.15 Å on both sides. Coordinates are in Å from the middle of the defect's anions, or from the O that has most of a lone hole, as are a form's distances to the chosen site and to other forms. The film's change leaves out any atom that is added or taken out, with its bonds.", "film's_making": "The film is modelled by 8 cubic, periodic and stoichiometric cells of 154 atoms, with no surface and no hydrogen of their own. A learned potential cooled each from a melt, at 10 K/ps from 1,900 to 700 K, at no pressure. r²SCAN relaxed the cells to zero pressure, though a cube keeps a shear stress of about 1 GPa, and aged them: it put a vacancy (neutral, and +2) or a proton at each O, or a hydride beside each metal atom, relaxed, undid that and relaxed again, and kept any form that was over 0.04 eV lower with no O–O or metal–metal bond. A wider search can still find lower ones. A sputtered or ALD film isn't made so, and its structure may differ.", "known_errors": "At 30 sites of ten such defects in three compositions, r²SCAN's search was repeated with up to twice the starts and other random shakes. Of their 55 forms, 51 kept their energy within 0.05 eV. The other four differed by 0.3 to 0.5 eV (20 to 35% of r²SCAN's mean gap), two each way, so a search can miss a lower form. The two that fell were among the five traps beside F or Cl, so the level (+1/−1) may well be too high, there by 0.15 eV. In cells four times as large, relaxed again in r²SCAN at the lower cutoff and with no new search, 55 formation energies moved by 0.13 eV, and 39 levels by 0.12 (root mean squares; both about 9% of that gap). Those of charged added O, of two holes and of two trapped electrons moved by up to 0.5. At the same structures, 16 r²SCAN levels differed in VASP by 0.04 eV, and 47 formation energies by 0.08 (root mean squares; 3 and 6% of that gap). From each method's conduction edge, 27 two-electron levels of added O, and of N, F or Cl in an O's place, lay on average 0.60 eV higher in r²SCAN than in the RPA with G₀W₀'s edge, and 0.42 higher in HSE06 (20 and 14% of G₀W₀'s gap). DD-PBE0's and HISS's differed from the RPA's by 2 and 4% of it (root mean squares).", "lab_check": "No energy or level of this defect in an amorphous film was compared with a measurement, so those and their trends with composition are unchecked. In crystals, the enthalpies of making ZnF₂ and GaF₃ from their metals' oxides and F₂, with O₂ given off, were compared with measured ones, at 298 K and with r²SCAN's harmonic modes. HSE06's were 2.5% off (0.05 eV for each F; a root mean square), within our bar of 0.2 eV, r²SCAN's and DD-PBE0's 3%, and HISS's 6%. In crystalline In₂O₃ and ZnO, r²SCAN's search found no form that traps further electrons. That agrees with measured films of In₂O₃ and (Mg,Zn)O, in which F is a shallow donor, though most of their F gives no carrier. HSE06's gap of amorphous InGaZnO₄ is 21% under measured ones, and DD-PBE0's and HISS's are 8 to 9% over.", "cell": {"atoms": "In7 Ga21 Zn42 O84", "side_Å": 12.59, "film's_density_g/cm³": 5.44}, "site": "cell 7, site 73 (Zn4), an O that was chosen at random, apart from its cell's others", "that_O_in_the_perfect_film": {"its_metals_(and_how_many_O_each_has)": "Zn at 1.97 Å (4 O), Zn at 1.97 Å (4 O), Zn at 1.98 Å (4 O), Zn at 2.07 Å (4 O)", "Bader_charge_e": -1.26, "electron's_potential_energy_over_the_mean_at_O_eV": -0.16, "atoms_within_3.5_Å_of_it_xyz": "O 0.00 0.00 0.00; Zn -1.87 0.21 -0.59; Zn 0.74 -1.71 -0.65; Zn 0.54 -0.33 1.87; Zn 1.21 1.67 -0.16; O 2.02 1.03 1.60; O -2.45 1.27 1.12; O 2.63 -1.36 -0.70; O -2.27 -1.68 -1.17; Zn 3.06 -0.49 0.94; O -0.47 0.85 -3.16; O 2.10 1.63 -1.99; O -0.65 -0.07 3.34; O 1.98 -1.73 2.25; O 0.55 -3.40 0.39"}, "cell's_gap_eV": {"r²SCAN": 1.67, "HSE06": 2.87, "DD-PBE0": 3.94, "HISS": 3.77, "HSE06, relaxed": 2.91}, "calculated_static_permittivity_in_the_correction": 11.7, "charges": [{"charge": "+1", "starting_structures": "26", "it_is": "a fluoride ion", "its_anions": [{"atom": "F", "its_metals_(and_how_many_O_each_has)": "Zn at 2.01 Å (3 O), Zn at 2.05 Å (3 O), Zn at 2.10 Å (3 O)", "Bader_charge_e": -0.79}], "from_the_chosen_site_Å": 0.59, "film's_change": {"furthest_move": "Zn by 0.81 Å", "move_over_0.5_Å": "1 Zn", "bonds_made": "1 Zn–O"}, "atoms_within_3.5_Å_xyz": "F 0.00 0.00 0.00; Zn 0.96 0.09 1.77; Zn 1.11 -1.47 -0.89; Zn -1.85 0.55 -0.83; O -2.03 -1.29 -1.45; O -2.17 1.65 0.83; O 2.76 -0.64 -0.96; O 2.33 1.46 1.33; O -0.32 0.43 3.10; O 0.93 -3.09 0.16; Ga -2.04 0.75 2.43; O 2.35 -1.33 2.00; Zn 2.26 2.50 -0.35; Zn 3.42 -0.11 0.73", "its_own_atoms'_wavenumbers_cm⁻¹": [349, 315, 143], "formation_energy_eV": {"r²SCAN": -0.79, "HSE06": -0.56, "DD-PBE0": -0.16, "HISS": -0.34, "HSE06, relaxed": -0.54}, "of_which_the_images'_correction_in_r²SCAN_eV": 0.13, "to_add_for_a_free_energy_eV": {"against": "1 bar of F₂ and 0.2 bar of O₂", "100 °C": -0.07}}, {"charge": "−1", "starting_structures": "38, of which 18 shared their charge with a band, or had no bond to hold it", "it_is": "a fluoride ion, with two electrons trapped near it", "its_anions": [{"atom": "F", "its_metals_(and_how_many_O_each_has)": "Zn at 2.01 Å (3 O), Zn at 2.14 Å (3 O), In at 2.53 Å (4 O)", "Bader_charge_e": -0.81}], "trapped_electrons": {"of_the_highest_filled_level": "Zn with 3 O has 18% (and gains 0.52 e), Zn with 3 O has 16% (and gains 0.42 e), Zn with 3 O has 11% (and gains 0.18 e)", "closest_of_those_metals": "Zn–Zn at 2.42 Å, against 2.88 in the perfect film"}, "from_the_chosen_site_Å": 2.09, "film's_change": {"furthest_move": "Zn by 0.42 Å"}, "atoms_within_3.5_Å_xyz": "F 0.00 0.00 0.00; Zn 1.97 0.02 0.44; Zn -1.24 -1.74 0.11; Ga -0.92 0.37 -2.18; In 0.15 2.52 0.12; O -2.27 -0.48 -1.21; O 1.71 1.78 1.15; O -0.12 2.00 -1.85; O -2.05 -0.73 1.74; O 0.06 -1.13 -2.58; O 2.61 -0.21 -1.46; O -1.48 2.42 1.44; O 2.33 -0.91 2.12; Ga -2.68 1.02 1.70; Zn 0.77 -2.37 2.21", "its_own_atoms'_wavenumbers_cm⁻¹": [368, 221, 190], "trapped_electrons'_Kohn–Sham_level_from_the_conduction_edge_eV": {"r²SCAN": -0.53, "HSE06": -1.19, "DD-PBE0": -2.14, "HISS": -1.7, "HSE06, relaxed": -1.18}, "formation_energy_eV": {"r²SCAN": 0.37, "HSE06": 0.22, "DD-PBE0": -0.21, "HISS": 0.03, "HSE06, relaxed": 0.19}, "of_which_the_images'_correction_in_r²SCAN_eV": 0.12, "to_add_for_a_free_energy_eV": {"against": "1 bar of F₂ and 0.2 bar of O₂", "100 °C": -0.07}}], "between_the_charges'_forms_in_r²SCAN_Å": {"+1 and −1": 2.5}, "levels_from_the_conduction_edge_eV": {"(+1/−1)": {"r²SCAN": 0.58, "HSE06": 0.39, "DD-PBE0": -0.03, "HISS": 0.18, "HSE06, relaxed": 0.37}}, "stablest_of_these_charges_at_the_conduction_edge,_before_any_hop": {"r²SCAN": "+1", "HSE06": "+1", "DD-PBE0": "−1", "HISS": "+1", "HSE06, relaxed": "+1"}, "those_methods_agree_on_it": false, "formation_energy_of_this_site's_bare_vacancy,_before_any_settling_elsewhere,_by_charge_eV": {"+2": {"r²SCAN": 3.86, "HSE06": 4.28, "DD-PBE0": 5.22, "HISS": 5.24, "HSE06, relaxed": 4.31}, "0": {"r²SCAN": 3.84, "HSE06": 3.7, "DD-PBE0": 3.79, "HISS": 4.17, "HSE06, relaxed": 3.69}}, "energy_of_filling_it_from_½F₂,_with_electrons_at_the_conduction_edge_eV": {"from charge 0 to +1": {"r²SCAN": -4.63, "HSE06": -4.26, "DD-PBE0": -3.94, "HISS": -4.51, "HSE06, relaxed": -4.23}, "from charge +2 to +1": {"r²SCAN": -4.65, "HSE06": -4.85, "DD-PBE0": -5.38, "HISS": -5.57, "HSE06, relaxed": -4.85}}, "if_it_parts_into_that_vacancy_and_a_distant_ion": {"added_ions_compared_in_this_cell": 2, "formation_energy_of_the_lowest_at_−1_eV": {"r²SCAN": -3.25, "HSE06": -3.23, "DD-PBE0": -3.74, "HISS": -3.83, "HSE06, relaxed": -3.24}, "its_sum_with_the_neutral_vacancy's_eV": {"r²SCAN": 0.59, "HSE06": 0.47, "DD-PBE0": 0.05, "HISS": 0.35, "HSE06, relaxed": 0.45}, "that_sum_over_the_searched_form_at_−1_eV": {"r²SCAN": 0.22, "HSE06": 0.26, "DD-PBE0": 0.26, "HISS": 0.32, "HSE06, relaxed": 0.26}, "level_(+1/−1)_with_that_sum,_from_the_conduction_edge_eV": {"r²SCAN": 0.69, "HSE06": 0.52, "DD-PBE0": 0.1, "HISS": 0.34, "HSE06, relaxed": 0.5}}, "notes": ["At charge −1, in r²SCAN, the highest filled level lies within 0.55 eV of the conduction edge, so in a larger cell the band may take its electrons.", "At charge −1 the ion lies 2.1 Å from its site, so that form may be better seen as an added ion near a neutral vacancy.", "In r²SCAN, HSE06, HISS and relaxed HSE06 it's a shallow donor here, unless the ion can leave its site behind, and this form at −1 is at most metastable."], "note_on_the_runs": "A run of rough relaxations has up to four, with the time of all and the steps of the longest.", "run_times": ["rough r²SCAN relaxations of a search, in our DFT code, 28 runs (154 atoms): 104 to 1,079 s each on 4 vCPUs (AMD EPYC, Intel Xeon).", "relaxations with a learned potential, and not DFT (154 atoms): 6 s on one shared H100.", "r²SCAN relaxation and single point, in our DFT code, 2 runs (154 atoms): 125 to 490 s each on 8 vCPUs (AMD EPYC, Intel Xeon).", "single points in HSE06, DD-PBE0, HISS, with the search for lower states, in our DFT code (154 atoms): 828 s on 16 vCPUs (AMD EPYC).", "HSE06 relaxation and single point, in our DFT code (154 atoms): 504 s on 16 vCPUs (AMD EPYC).", "r²SCAN force constants by finite differences, in our DFT code, 3 runs (154 atoms): 130 to 559 s each on 8 vCPUs (AMD EPYC, Intel Xeon).", "single points in HSE06, DD-PBE0, HISS, with the search for lower states, in our DFT code (154 atoms): 46 s on one H100.", "HSE06 relaxation and single point, in our DFT code (154 atoms): 23 s on one H100.", "the molecule F₂ in each method, with its modes, in our DFT code (2 atoms): 238 s on 8 vCPUs (AMD EPYC 9755).", "the molecule O₂ in each method, in our DFT code (2 atoms): 270 s on 8 vCPUs (AMD EPYC).", "rough r²SCAN relaxations of a search, in our DFT code (154 atoms): 41 s on 8 vCPUs (AMD EPYC).", "r²SCAN relaxation and single point, in our DFT code (154 atoms): 21 s on one H200.", "single points in HSE06, DD-PBE0, HISS, with the search for lower states, in our DFT code (154 atoms): 49 s on one H200.", "HSE06 relaxation and single point, in our DFT code (154 atoms): 24 s on one H200.", "single points in r²SCAN, HSE06, DD-PBE0, HISS, with the search for lower states, in our DFT code (154 atoms): 91 s on one H200.", "single points in HSE06, with the search for lower states, in our DFT code (154 atoms): 38 s on one H200."]}